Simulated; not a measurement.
{"formula": "K2CoCl2F2", "space_group": "C2/m", "property": "electric field gradients and quadrupole couplings", "method": {"name": "r²SCAN+U (U = 2.3 eV on Co)", "program": "dft", "known_error": "In our tests on 74 crystals, none a known magnet or with a U, 83 quadrupole couplings lay typically 10% from the measured ones, but small ones can be far off, and in four salts with nearly degenerate d orbitals Fe's Mössbauer splittings were mostly 1.6 to 3 times too large."}, "notes": ["The gradients are for atoms at rest. Vzz is the tensor's principal value of largest size. A coupling is the size of eQVzz/h, for the isotope's tabulated quadrupole moment Q (Stone, IAEA, INDC(NDS)-0833, 2021).", "The gradients are those of the magnetic state, whose order, uneven filling of the orbitals or slight distortion can give a site a gradient or an asymmetry that the structure's symmetry forbids. Where it makes a site's atoms differ, the largest is given. An NQR line leaves out the hyperfine field of that order, which would split it.", "The remaining notes are on the crystal's structure and ground state.", "In our tests on five chlorides and bromides, the gap in r²SCAN with a U was up to 1.5 eV too narrow. We have tested no fluoride, whose gap may be several eV too narrow.", "r²SCAN+U can choose the wrong magnetic order, or give one to a crystal that really has none."], "caution": "The crystal's structure or ground state is in some doubt; see the notes after the results.", "values": {"sites": {"K": {"Vzz_1e21_V_per_m2": 1.0, "asymmetry": 0.39, "isotope": "39K", "quadrupole_coupling_size_MHz": 1.46, "highest_NQR_line_MHz": 0.747}, "Co": {"Vzz_1e21_V_per_m2": 10.2, "asymmetry": 0.42, "isotope": "59Co", "quadrupole_coupling_size_MHz": 103, "highest_NQR_line_MHz": 21.7}, "Cl": {"Vzz_1e21_V_per_m2": -5.04, "asymmetry": 0.61, "Vzz_axis": "at 89° to its shortest bond (to Co)", "isotope": "35Cl", "quadrupole_coupling_size_MHz": 9.95, "highest_NQR_line_MHz": 5.28}, "F": {"Vzz_1e21_V_per_m2": 6.77, "asymmetry": 0.45}}}, "structure": {"cell": {"a": 12.495, "b": 3.826, "c": 7.046, "beta": 121.01}, "sites": [["K", "4i", 0.1808, 0, 0.7146], ["Co", "2a", 0, 0, 0], ["Cl", "4i", 0.4541, 0, 0.7226], ["F", "4i", 0.1715, 0, 0.0749]], "relaxed_in": "r²SCAN+U (U = 2.3 eV on Co)", "starting_structure": "a calculated one from the Alexandria database"}, "ground_state": {"method": "r²SCAN+U", "program": "dft", "energy_above_hull_meV_per_atom": 40, "magnetic_order": "ferromagnetic", "kind_of_order_is_decided_in_this_method": false}, "notes_on_the_results": {"notes": ["By Löwdin's projections, Cl's p orbital along the axis of Vzz holds 1.95 electrons, and the two across it 1.88 each on average. These counts move charge from anions to cations, so they compare only between sites with like neighbours, and to about 0.03 electron. In our tests an imbalance of under 0.2 electron followed the gradient poorly.", "The remaining notes are on the crystal's structure and ground state.", "The magnetic order is undecided, since the lowest states are too close to rank with confidence.", "The electrons with a U may settle in several states, and this is the lowest that a search found in this cell."]}, "run_times": {"this_property": ["r²SCAN+U single point with electric field gradients (7 atoms, 300 k-points, spin-polarised): 12 s on 16 vCPUs (Intel Xeon).", "r²SCAN+U single point (7 atoms, 300 k-points, spin-polarised): 20 s on 16 vCPUs (Intel Xeon).", "Together these used 8.5 vCPU-minutes."]}}